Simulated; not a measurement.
{"formula": "LaAuO3", "space_group": "Pbcm", "property": "lattice thermal conductivity", "of": {"temperature_K": 300}, "method": {"name": "the phonons' Boltzmann equation with three-phonon, four-phonon and isotope scattering, and wave-like tunnelling between branches, on forces from r²SCAN", "program": "The DFT code, phono3py 4.13 and FourPhonon 1.3, with our own scripts for the force constants", "known_error": "In our test of r²SCAN near 300 K on 44 crystals that are bonded in three dimensions, it lay typically 13% above single crystals' measured values and 50% above polycrystals', and one in ten was off by a factor of 2."}, "notes": ["The conductivity is a mean over directions, for the perfect lattice as it is at 0 K, whether or not that survives to this temperature.", "The force constants were fitted to the forces in 70 randomly displaced supercells, with Born charges found by perturbation theory with r²SCAN.", "The strongest bonds set the cubic forces' share, which says little of a loosely held atom.", "The carriers' medians are weighted by the heat that each mode carries, and that of the free path needn't be the product of the other two. These medians follow whichever modes still carry the heat, so more scattering can raise them.", "Branches are counted from the lowest at each wavevector.", "The phonons' mesh has 351 wavevectors, and a listed mode's share of the heat is that of all its equivalent wavevectors together. The modes nearest Γ also stand for the longer waves that the mesh misses, so their shares, and those of the lowest frequencies, depend on the mesh.", "Tunnelling between branches is in the conductivity, and is left out of the shares of the heat and of the medians.", "The grains' walls are taken to scatter every phonon. The values by axis within one grain have the bulk crystal's tunnelling.", "An element's sites are numbered in the order in which the structure lists them.", "Wavevectors q are in the reciprocal axes of the conventional cell.", "The values leave out spin–orbit coupling.", "The remaining notes are on the crystal's structure and ground state.", "In our tests on compounds of Rh, Ir, Pd, Pt or Au with oxygen or a halogen, the gap in r²SCAN was typically 30 to 50% narrower than HSE06's, which may itself be too wide."], "values": {"conductivity_W_per_m_K": 8.3, "conductivity_by_axis_W_per_m_K": {"a": 6.5, "b": 6.8, "c": 12}, "isotopically_pure_conductivity_W_per_m_K": 8.3, "conductivity_in_100_nm_grains_W_per_m_K": 4.6, "conductivity_by_axis_within_one_100_nm_grain_W_per_m_K": {"a": 3.2, "b": 3.8, "c": 6.7}, "frequency_below_which_heat_is_carried_in_100_nm_grains_cm-1": {"50%": 68, "90%": 152}, "percent_of_heat_by_the_lowest_three_branches_in_100_nm_grains": 45, "lattice_thermal_diffusivity_mm2_per_s": 3.7, "isochoric_heat_capacity_MJ_per_m3_K": 2.22, "heat_carriers": {"median_free_path_nm": 76, "median_speed_km_per_s": 2.3, "median_lifetime_ps": 27, "percent_of_heat_capacity_that_carries_half_the_heat": 0.84}, "frequency_below_which_heat_is_carried_cm-1": {"50%": 46, "90%": 119}, "percent_of_heat_by_frequency_cm-1": {"0 to 20": 12, "20 to 40": 29, "40 to 60": 22, "60 to 80": 16, "80 to 100": 8, "100 to 120": 4, "120 to 140": 3, "140 to 160": 2, "over 160": 5}, "percent_of_heat_by_branch": {"1": 22, "2": 25, "3": 16, "4": 7, "5": 8, "6": 3, "7 to 60": 19}, "modes_that_carry_the_most_heat": [{"branch": 3, "at": "q = (0, 0, 1/9)", "equivalent_wavevectors": 2, "frequency_cm-1": 38, "speed_km_per_s": 5.6, "lifetime_ps": 100, "percent_of_heat": 4.9}, {"branch": 1, "at": "q = (0, 1/3, 0)", "equivalent_wavevectors": 2, "frequency_cm-1": 20, "speed_km_per_s": 2.3, "lifetime_ps": 290, "percent_of_heat": 3.7}, {"branch": 2, "at": "q = (1/13, 0, 0)", "equivalent_wavevectors": 2, "frequency_cm-1": 14, "speed_km_per_s": 2.3, "lifetime_ps": 480, "percent_of_heat": 3.7}, {"branch": 2, "at": "q = (1/13, 1/3, 1/9)", "equivalent_wavevectors": 8, "frequency_cm-1": 33, "speed_km_per_s": 2.5, "lifetime_ps": 92, "percent_of_heat": 3.2}, {"branch": 2, "at": "q = (1/13, 0, 1/9)", "equivalent_wavevectors": 4, "frequency_cm-1": 23, "speed_km_per_s": 2.5, "lifetime_ps": 150, "percent_of_heat": 2.6}, {"branch": 3, "at": "q = (1/13, 0, 1/9)", "equivalent_wavevectors": 4, "frequency_cm-1": 43, "speed_km_per_s": 4.8, "lifetime_ps": 38, "percent_of_heat": 2.4}, {"branch": 1, "at": "q = (0, 1/3, 1/9)", "equivalent_wavevectors": 4, "frequency_cm-1": 24, "speed_km_per_s": 2.3, "lifetime_ps": 130, "percent_of_heat": 2.4}, {"branch": 3, "at": "q = (1/13, 0, 0)", "equivalent_wavevectors": 2, "frequency_cm-1": 26, "speed_km_per_s": 3.9, "lifetime_ps": 100, "percent_of_heat": 2.3}], "heat_capacity_weighted_anharmonic_linewidth_percent_of_frequency": 1.8, "cubic_forces_at_classical_thermal_displacements_percent_of_harmonic": 15, "four_phonon_percent_of_heat_carrying_phonons_scattering": 4, "tunnelling_percent_of_conductivity": 3}, "structure": {"cell": {"a": 4.045, "b": 13.111, "c": 5.705}, "sites": [["La", "4d", 0.235, 0.0818, 0.25], ["Au", "4d", 0.428, 0.8295, 0.25], ["O", "4c", 0.3311, 0.25, 0], ["O", "8e", 0.2438, 0.5795, 0.5061]], "relaxed_in": "r²SCAN", "starting_structure": "a measured one from the Crystallography Open Database"}, "ground_state": {"method": "r²SCAN", "program": "dft", "energy_above_hull_meV_per_atom": 0, "magnetic_order": "none"}, "notes_on_the_results": {"notes": ["The conductivity would be 4% higher without four-phonon scattering, and unchanged in the relaxation-time approximation.", "Our own correction for the longest sound waves, which phono3py's mesh samples poorly, gives 14% of the conductivity.", "Tunnelling isn't calculated again for the mean values without four-phonon scattering, with one isotope of each element and in grains, but is held at 0.24 W/(m K).", "By the fitted force constants, the lowest optical mode at Γ is 55 cm⁻¹, moving the atoms mostly along a, with 61% of its kinetic energy on La, 27% on Au and 11% on O (11% on O2); and the lowest mode of the waves that double the cell, at q = (0, 1/2, 0), is 30 cm⁻¹, moving the atoms mostly along a, with 49% of its kinetic energy on Au, 38% on La and 12% on O. Under 40 cm⁻¹ the fit can be off by tens of cm⁻¹, and can hide a weak instability.", "A separate calculation of its harmonic spectrum, by frozen waves, found no imaginary mode at its own wavevectors."]}, "run_times": {"this_property": ["Drawing of randomly displaced supercells: 2 s on 4 vCPUs (AMD EPYC).", "r²SCAN single point, 52 runs: from 12 s (80 atoms, 3 k-points) to 35 s (100 atoms, 6 k-points) on 16 vCPUs (AMD EPYC), summing to 14 min.", "r²SCAN single point, 22 runs: from 20 s (60 atoms, 3 k-points) to 33 s (80 atoms, 2 k-points) on 4 vCPUs (AMD EPYC), summing to 9.8 min.", "r²SCAN DFPT permittivity and Born charges with their ground state (20 atoms, 48 k-points, further k-points of its own for the field's response): 32 s on 16 vCPUs (AMD EPYC).", "phono3py and FourPhonon, phonon Boltzmann transport with three-phonon scattering and randomly sampled four-phonon processes, after a fit of force constants to given forces (20 atoms, 351 three-phonon q-points): 4.2 min on 16 vCPUs (Intel Xeon).", "Together these used 5.7 vCPU-hours."]}}